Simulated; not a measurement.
{"formula": "InNb4Te4Se4", "space_group": "R3m", "property": "Bader charges", "method": {"name": "r²SCAN+rVV10, with Bader's analysis of the density", "program": "our DFT code", "known_error": "In our tests on over 100 crystals, our DFT code's and VASP's mean charges of an element differed by 0.01 e in the median, and by about 0.3 e at most, in perchlorates, where our DFT code's match a calculation with all the electrons."}, "notes": ["Sites are numbered by element in the order of the structure's list, and are given only where an element's atoms differ by 0.05 e or more.", "A Bader charge is not an oxidation state: in a salt it's usually smaller, and in an alloy it also counts how the atoms share the space.", "Our own script averages the atoms' charges, and gives any maximum of the density on a bond between two like atoms of a non-metal or metalloid to those atoms.", "The values leave out spin–orbit coupling.", "The remaining notes are on the crystal's structure and ground state.", "Without a U, the gap in r²SCAN+rVV10 of a compound with moments on an open d shell can be several times too narrow.", "r²SCAN+rVV10 can choose the wrong magnetic order, or give one to a crystal that really has none."], "caution": "The crystal's structure or ground state is in some doubt; see the notes after the results.", "structure": {"cell": {"a": 7.802, "c": 19.55}, "sites": [["In", "3a", 0, 0, 0], ["Nb", "3a", 0, 0, 0.3922], ["Nb", "9b", 0.2074, 0.7926, 0.1954], ["Te", "3a", 0, 0, 0.1372], ["Te", "9b", 0.1847, 0.8153, 0.9468], ["Se", "3a", 0, 0, 0.6261], ["Se", "9b", 0.1685, 0.8315, 0.4497]], "relaxed_in": "r²SCAN+rVV10", "starting_structure": "a calculated one, made by putting other elements into a structure from the Materials Project or the Crystallography Open Database and relaxing it with the learned potential PET-OMat"}, "values": {"mean_charges_e": {"In": 0.77, "Nb": 1.33, "Te": -0.67, "Se": -0.84}, "charges_of_unlike_sites_e": {"Nb1": 1.44, "Nb2": 1.29}, "mean_basin_volumes_Å3": {"In": 22.8, "Nb": 15.2, "Te": 34.0, "Se": 30.9}}, "ground_state": {"method": "r²SCAN+rVV10", "program": "our DFT code", "energy_above_hull_meV_per_atom": 20, "magnetic_order": "ferromagnetic", "kind_of_order_is_decided_in_this_method": false}, "notes_on_the_results": {"notes": ["The remaining notes are on the crystal's structure and ground state.", "The crystal's relaxation began in space group F-43m with 13 atoms in the primitive cell, and didn't keep that symmetry.", "The magnetic order is undecided, since the orders that were compared may have ended in different structures or states."]}, "run_times": {"this_property": ["Our DFT code, r²SCAN+rVV10 single point with Bader charges (13 atoms, 128 k-points, spin-polarised): 48 s on 16 vCPUs (AMD EPYC)."]}}